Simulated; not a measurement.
{"material": "amorphous SiO₂/largely crystalline HfO₂ with an oxide layer of 50% Be and 50% Ce", "family": "dipole layers between amorphous silica and largely crystalline hafnia", "design": {"dopant": "Be", "codopant": "Ce", "share": 50}, "added_cations_1e14_per_cm2": {"Be": 3.63, "Ce": 3.63}, "method": "Learned potentials made this structure. NEP89 quenched the two films, and PET-MAD relaxed them, and then, with every mass set to 25 u, melted the middle of the stack at 5000 K, held it at 3200 K for 4.5 ps, cooled it to 1400 K in 9 ps and then to 100 K, and relaxed it. r²SCAN at 500 eV (PAW, Γ point, dipole correction) then relaxed it for up to 12 steps, towards 0.12 eV/Å. Atoms tagged 0 stayed where the potentials put them, and those tagged 2 moved as one body. The undoped stacks' and crystalline oxides' values were calculated beforehand in the DFT code, with the same PAW files. A threshold shift is the vacuum step of a blank, which is the same stack with a layer of HfO₂, less this stack's.", "check_against_measurements": "This method missed its check: for six elements, differences between mean shifts were 0.32 V off, where 0.25 was allowed and predicting no change gives 0.44. That supports a large change's direction, and not its size. The other quantities are unchecked. No measured shift was compared for Be. No measured shift was compared for Ce.", "limits": "There is no silicon channel, gate metal or fixed charge, and the layer was put at the interface by hand. The potentials have no explicit long-range electrostatics. PET-MAD's energies favour large dipoles more than r²SCAN's do, so it probably exaggerates differences between layers. The slab's free faces can set its gap. The melt's height is fixed by an assumed volume for each oxide, which the added thickness mostly repeats.", "note": "This is one small glass. Its step scatters from glass to glass by 0.6 to 1.2 V, depending on the layer, so only the mean of many is a prediction. A state's shares are as the DFT code divides it among the atoms, and another division would give other shares.", "zero_of_the_shifts": "The blank only adds HfO₂ to HfO₂, which should shift nothing, yet its vacuum step lies 0.26 ± 0.05 V from that of the stack with no layer, for an unknown cause. So the zero of these shifts is unsure by about that much, and those from the blank were mostly more negative than the measured ones.", "threshold_shift_of_all_cells_V": {"mean": -0.338, "standard_error": 0.061, "cells": 125, "mean_from_the_stack_with_no_layer": -0.088}, "r2SCAN": {"vacuum_step_hafnia_less_silica_eV": -0.974, "slab_gap_eV": 0.747, "highest_filled_state_shares": {"O": 0.94, "Si": 0.0, "Hf": 0.06, "Ce": 0.0, "Be": 0.0}, "lowest_empty_state_shares": {"O": 0.04, "Si": 0.0, "Hf": 0.0, "Ce": 0.95, "Be": 0.0}, "threshold_shift_V": -0.851, "largest_force_left_eV_per_angstrom": 0.209, "dopants": {"Be": {"effective_coordination_number": 3.16, "oxygen_bond_angstrom": 1.562, "share_of_its_oxygens_on_Si": 0.54, "share_of_its_oxygens_on_Hf": 0.62}, "Ce": {"effective_coordination_number": 4.16, "oxygen_bond_angstrom": 2.177, "share_of_its_oxygens_on_Si": 0.56, "share_of_its_oxygens_on_Hf": 0.5}}, "Si_O_Si_bridges": 39, "oxygens_on_one_Si": 18, "O_O_bonds": 0}, "structure_from_the_learned_potentials": {"cell_angstrom": [10.5, 10.5, 29.0], "elements": "O Si O O O O O O Si Si O O O Si O O O Si O O Si O O O Si Si O Si Si Si Si O O O O O O Si Si O Si O Si O O O O O Si Si O O O Si O O O Si O O Si O Si O O Si Si O O O O O Hf O O O Hf O O O O O O O O O Hf O Hf O O O O O O O Hf O O O O O Hf O Hf O O O Hf O Hf Hf Hf O O O Hf O Hf Hf O O O Hf Hf O Hf O Hf O O Hf O O O Hf O Hf Hf Hf O Hf O O O O O Ce Be Ce Ce O Be O O O O Ce O O O O Be Be", "tags": "11000011000111110101000110110001100010001001010111000100100101010110100021211122221122221212212211122111121222221212111121122122212211111212211111111111111111111111", "positions_angstrom": [[9.953, 9.798, 12.886], [0.703, 1.258, 9.634], [7.84, 9.416, 5.963], [8.157, 5.403, 7.752], [1.144, 0.239, 6.21], [3.814, 4.537, 5.95], [5.032, 9.514, 10.605], [5.608, 4.694, 12.576], [5.002, 1.686, 6.485], [2.759, 5.348, 6.913], [5.724, 2.92, 5.74], [6.481, 4.446, 17.363], [6.79, 9.83, 12.968], [5.338, 7.206, 15.866], [7.282, 6.673, 12.176], [10.279, 4.349, 14.071], [7.448, 3.324, 9.261], [7.238, 6.5, 10.556], [1.737, 1.59, 8.332], [4.43, 2.383, 13.065], [8.158, 5.497, 6.125], [0.932, 2.723, 6.012], [3.029, 6.828, 6.332], [8.498, 5.444, 10.097], [1.465, 7.199, 13.051], [9.995, 9.21, 9.015], [9.944, 8.699, 10.527], [3.132, 8.979, 14.836], [6.322, 9.556, 6.529], [4.019, 7.942, 6.947], [8.679, 4.283, 8.803], [5.745, 5.851, 10.089], [9.08, 7.704, 17.897], [1.177, 5.092, 6.812], [6.14, 9.698, 8.147], [0.122, 8.522, 5.967], [4.362, 1.22, 15.35], [4.744, 5.787, 8.809], [5.435, 4.437, 6.194], [9.903, 0.354, 9.065], [9.962, 5.872, 14.582], [5.652, 0.36, 5.869], [0.051, 3.935, 6.59], [3.327, 3.852, 11.299], [9.838, 3.474, 7.984], [5.489, 2.54, 10.743], [8.956, 8.503, 8.003], [1.198, 0.214, 10.852], [3.983, 2.643, 14.675], [6.359, 2.079, 9.411], [4.578, 7.365, 8.384], [5.369, 8.294, 6.115], [9.338, 4.465, 5.636], [0.4, 9.486, 11.627], [8.583, 6.984, 5.725], [2.973, 9.179, 6.856], [0.499, 2.637, 10.486], [1.333, 9.26, 6.814], [5.412, 1.902, 8.031], [3.432, 9.813, 13.506], [9.041, 8.372, 6.381], [6.948, 0.611, 9.948], [1.845, 1.586, 6.712], [2.305, 7.632, 14.385], [5.596, 4.886, 7.756], [4.809, 3.532, 11.888], [6.376, 9.505, 9.715], [3.397, 1.702, 6.303], [1.878, 5.754, 12.501], [3.217, 5.222, 8.496], [0.969, 8.95, 8.37], [6.674, 5.241, 5.495], [6.508, 7.638, 23.078], [9.433, 0.109, 17.612], [10.464, 5.899, 23.452], [1.342, 5.821, 19.364], [7.78, 9.386, 17.524], [9.411, 2.371, 19.824], [2.406, 9.395, 23.499], [5.211, 9.387, 23.448], [2.725, 4.14, 21.675], [0.006, 4.151, 21.488], [4.004, 0.683, 17.878], [4.113, 2.336, 19.878], [2.407, 5.89, 23.493], [7.981, 0.641, 21.687], [6.507, 0.638, 23.075], [7.653, 9.392, 23.505], [0.107, 4.09, 19.313], [0.012, 0.642, 21.492], [6.395, 7.554, 17.145], [10.457, 2.402, 23.442], [2.731, 0.64, 21.684], [10.357, 8.677, 15.569], [5.262, 7.632, 21.49], [7.984, 7.645, 21.694], [2.813, 2.367, 18.355], [10.348, 6.968, 13.419], [0.537, 5.983, 15.819], [5.254, 4.137, 21.482], [2.401, 2.394, 23.494], [1.745, 3.94, 17.494], [5.578, 0.649, 19.345], [1.325, 9.38, 19.565], [0.603, 3.608, 15.828], [0.014, 7.656, 21.499], [6.348, 0.37, 17.348], [7.978, 4.146, 21.682], [3.845, 5.889, 21.965], [7.648, 2.392, 23.493], [9.096, 5.895, 21.978], [1.257, 4.144, 23.072], [2.933, 5.88, 18.13], [5.26, 0.634, 21.487], [1.392, 2.463, 19.685], [5.21, 5.883, 23.444], [5.484, 7.615, 19.392], [6.65, 9.28, 19.306], [2.745, 9.413, 18.214], [0.041, 7.655, 19.351], [5.206, 2.39, 23.441], [1.402, 7.705, 17.624], [3.852, 7.723, 18.184], [1.263, 7.645, 23.082], [1.258, 0.644, 23.076], [4.091, 5.83, 19.8], [3.847, 9.391, 21.97], [7.653, 5.888, 23.503], [9.091, 2.395, 21.968], [6.639, 5.949, 19.432], [10.463, 9.403, 23.463], [3.841, 2.391, 21.964], [7.731, 9.357, 15.539], [6.584, 2.358, 19.411], [4.106, 9.509, 19.845], [0.335, 0.022, 16.148], [8.522, 6.26, 15.138], [6.503, 4.139, 23.07], [10.461, 0.651, 19.411], [9.1, 9.395, 21.982], [2.732, 7.643, 21.687], [5.649, 4.081, 19.36], [4.119, 4.011, 17.956], [9.373, 5.804, 19.752], [7.193, 8.094, 10.003], [6.021, 6.832, 14.456], [4.375, 6.006, 16.438], [1.462, 3.714, 12.183], [0.599, 7.513, 16.29], [8.094, 5.735, 17.551], [8.341, 8.481, 13.849], [4.493, 8.587, 15.632], [5.036, 0.717, 16.605], [1.55, 8.391, 11.989], [0.021, 1.801, 15.426], [1.41, 0.77, 17.805], [2.363, 3.089, 14.605], [5.071, 0.1, 12.432], [2.301, 9.76, 16.01], [9.363, 9.411, 19.904], [4.886, 3.752, 15.303], [9.703, 4.093, 17.422], [6.235, 5.971, 13.153], [5.037, 4.515, 16.576]]}, "structure_after_r2SCAN": {"cell_angstrom": [10.5, 10.5, 29.0], "elements": "O Si O O O O O O Si Si O O O Si O O O Si O O Si O O O Si Si O Si Si Si Si O O O O O O Si Si O Si O Si O O O O O Si Si O O O Si O O O Si O O Si O Si O O Si Si O O O O O Hf O O O Hf O O O O O O O O O Hf O Hf O O O O O O O Hf O O O O O Hf O Hf O O O Hf O Hf Hf Hf O O O Hf O Hf Hf O O O Hf Hf O Hf O Hf O O Hf O O O Hf O Hf Hf Hf O Hf O O O O O Ce Be Ce Ce O Be O O O O Ce O O O O Be Be", "tags": "11000011000111110101000110110001100010001001010111000100100101010110100021211122221122221212212211122111121222221212111121122122212211111212211111111111111111111111", "positions_angstrom": [[10.486, 9.74, 13.07], [0.725, 1.193, 9.591], [7.84, 9.416, 5.963], [8.157, 5.403, 7.752], [1.144, 0.239, 6.21], [3.814, 4.537, 5.95], [5.184, 9.549, 10.6], [5.684, 4.403, 12.391], [5.002, 1.686, 6.485], [2.759, 5.348, 6.913], [5.724, 2.92, 5.74], [6.375, 4.0, 16.926], [7.095, 9.622, 12.703], [5.269, 6.857, 15.576], [7.314, 6.502, 12.065], [10.452, 3.967, 13.548], [7.448, 3.324, 9.261], [7.277, 6.449, 10.451], [1.737, 1.59, 8.332], [4.057, 2.241, 12.702], [8.158, 5.497, 6.125], [0.932, 2.723, 6.012], [3.029, 6.828, 6.332], [8.568, 5.423, 10.06], [1.528, 6.895, 12.6], [9.995, 9.21, 9.015], [9.913, 8.82, 10.583], [3.155, 8.605, 14.384], [6.322, 9.556, 6.529], [4.019, 7.942, 6.947], [8.679, 4.283, 8.803], [5.775, 5.836, 10.057], [9.071, 7.21, 17.383], [1.177, 5.092, 6.812], [6.14, 9.698, 8.147], [0.122, 8.522, 5.967], [4.614, 0.832, 14.794], [4.744, 5.787, 8.809], [5.435, 4.437, 6.194], [9.903, 0.354, 9.065], [10.03, 5.466, 14.06], [5.652, 0.36, 5.869], [0.051, 3.935, 6.59], [3.489, 3.755, 10.819], [9.838, 3.474, 7.984], [5.617, 2.248, 10.725], [8.956, 8.503, 8.003], [1.312, 0.193, 10.798], [3.945, 2.272, 14.38], [6.462, 1.984, 9.341], [4.578, 7.365, 8.384], [5.369, 8.294, 6.115], [9.338, 4.465, 5.636], [0.587, 9.432, 11.607], [8.583, 6.984, 5.725], [2.973, 9.179, 6.856], [0.493, 2.577, 10.425], [1.333, 9.26, 6.814], [5.412, 1.902, 8.031], [3.572, 9.439, 13.093], [9.041, 8.372, 6.381], [7.174, 0.554, 9.806], [1.845, 1.586, 6.712], [2.388, 7.235, 13.937], [5.596, 4.886, 7.756], [4.821, 3.339, 11.642], [6.502, 9.49, 9.684], [3.397, 1.702, 6.303], [1.967, 5.459, 12.043], [3.217, 5.222, 8.496], [0.969, 8.95, 8.37], [6.674, 5.241, 5.495], [6.36, 7.177, 22.56], [9.425, -0.307, 17.031], [10.316, 5.438, 22.933], [1.226, 5.429, 18.94], [7.827, 8.972, 17.31], [9.3, 1.926, 19.289], [2.258, 8.935, 22.98], [5.063, 8.926, 22.929], [2.576, 3.679, 21.156], [-0.143, 3.69, 20.97], [3.949, 0.275, 17.286], [3.971, 1.877, 19.35], [2.258, 5.429, 22.974], [7.832, 0.18, 21.169], [6.358, 0.178, 22.556], [7.504, 8.931, 22.986], [0.005, 3.625, 18.841], [-0.137, 0.182, 20.973], [6.301, 7.135, 16.859], [10.308, 1.942, 22.924], [2.582, 0.18, 21.165], [10.244, 8.19, 15.173], [5.113, 7.172, 20.971], [7.835, 7.184, 21.175], [2.689, 1.913, 17.828], [10.425, 6.618, 12.957], [0.515, 5.552, 15.369], [5.106, 3.676, 20.963], [2.252, 1.934, 22.975], [1.562, 3.55, 17.167], [5.451, 0.206, 18.866], [1.188, 8.958, 19.027], [0.46, 3.202, 15.462], [-0.135, 7.196, 20.98], [6.35, -0.1, 16.949], [7.829, 3.686, 21.163], [3.696, 5.429, 21.446], [7.499, 1.931, 22.975], [8.947, 5.434, 21.459], [1.108, 3.683, 22.553], [2.797, 5.454, 17.675], [5.112, 0.173, 20.968], [1.28, 1.957, 19.186], [5.061, 5.422, 22.925], [5.387, 7.152, 18.914], [6.521, 8.839, 18.951], [2.642, 8.998, 17.698], [-0.014, 7.188, 18.861], [5.057, 1.93, 22.922], [1.358, 7.246, 17.148], [3.736, 7.289, 17.758], [1.114, 7.184, 22.563], [1.109, 0.183, 22.558], [3.976, 5.348, 19.297], [3.698, 8.93, 21.452], [7.504, 5.427, 22.984], [8.942, 1.935, 21.45], [6.532, 5.475, 18.994], [10.314, 8.942, 22.944], [3.693, 1.93, 21.445], [7.673, 8.806, 15.287], [6.454, 1.917, 18.968], [3.938, 9.145, 19.315], [0.264, -0.374, 15.439], [8.551, 5.743, 14.571], [6.354, 3.679, 22.551], [10.388, 0.229, 18.845], [8.951, 8.935, 21.464], [2.583, 7.182, 21.168], [5.503, 3.617, 18.875], [3.989, 3.559, 17.416], [9.242, 5.331, 19.228], [7.269, 8.046, 9.951], [6.038, 6.516, 14.224], [4.292, 5.625, 16.026], [1.734, 3.391, 11.956], [0.466, 7.057, 15.903], [7.981, 5.281, 17.14], [8.368, 8.073, 13.608], [4.444, 8.255, 15.32], [5.084, 0.249, 16.155], [1.613, 8.152, 11.613], [-0.219, 1.479, 14.983], [1.338, 0.35, 17.228], [2.335, 2.558, 14.576], [5.312, -0.019, 12.478], [2.22, 9.4, 15.445], [9.171, 8.986, 19.294], [4.882, 3.412, 14.861], [9.561, 3.671, 16.954], [6.312, 5.67, 12.972], [4.944, 4.137, 16.162]]}, "run_times": ["melt and quench of 2 cells with the learned potential PET-MAD, 64 runs (164 atoms): 2,115 to 5,025 s each on 4 vCPUs (AMD EPYC, Intel Xeon).", "r²SCAN relaxation, 128 runs (164 atoms): 393 to 2,494 s each on 16 vCPUs (AMD EPYC, Intel Xeon).", "HSE06 single point, 4 runs (164 atoms): 397 to 763 s each on 16 vCPUs (AMD EPYC)."]}